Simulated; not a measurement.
{"formula": "KPm2AgS4", "space_group": "Cmcm", "property": "effective masses", "method": {"name": "r²SCAN+rVV10 without spin–orbit coupling or phonons, as the bare bands' conductivity masses, averaged over each edge's carriers at 300 K", "program": "Our DFT code and BoltzTraP2 26.3.1", "known_error": "We have no test with 4f electrons in the core, and in our tests against HSE06 with spin–orbit coupling, r²SCAN's mean masses were 8% off for the electrons of 12 semiconductors and 13% off for the holes of nine, which were mostly too light."}, "notes": ["A carrier's mass is the harmonic mean over directions.", "The distance to the next band is the least at one k-point, among the states within 0.1 eV of the edge.", "Real 4f levels, which are left out, can lie within the gap, and then take the place of a band edge.", "Coordinates of k are in the reciprocal axes of the conventional cell.", "The remaining notes are on the crystal's structure and ground state.", "Pm is calculated as trivalent, with its 4f electrons held in the core, so their moment and levels are left out. Its PAW file is pslibrary's, regenerated with an added f projector that was set by agreement with VASP.", "r²SCAN+rVV10 puts Cu's and Ag's filled d levels too high, so such a compound's gap is typically 0.6 to 1.1 eV too narrow, and can close."], "structure": {"cell": {"a": 4.107, "b": 13.612, "c": 14.277}, "sites": [["K", "4c", 0, 0.1159, 0.25], ["Ag", "4c", 0, 0.8399, 0.25], ["Pm", "8f", 0, 0.3676, 0.0656], ["S", "4a", 0, 0, 0], ["S", "4c", 0, 0.4459, 0.25], ["S", "8f", 0, 0.2667, 0.6067]], "relaxed_in": "r²SCAN+rVV10", "starting_structure": "a calculated one from the Alexandria database"}, "values": {"electron_mass_mₑ": 0.75, "electron_masses_by_direction_mₑ": {"along a": 0.35, "along b": 1.0, "along c": 8.1}, "electron_density_of_states_mass_mₑ": 1.4, "effective_density_of_conduction_states_at_300_K_per_cm3": 4.3e+19, "conduction_bottom_at": "zone-boundary point k = (0, 1, 0)", "distance_to_the_next_conduction_band_eV": 0.0, "hole_mass_mₑ": 0.83, "hole_masses_by_direction_mₑ": {"along a": 0.38, "along c": 1.4, "along b": 4.2}, "hole_density_of_states_mass_mₑ": 1.1, "effective_density_of_valence_states_at_300_K_per_cm3": 3e+19, "valence_top_at": "Γ", "distance_to_the_next_valence_band_eV": 0.09}, "ground_state": {"method": "r²SCAN+rVV10", "program": "our DFT code", "energy_above_hull_meV_per_atom": 9, "magnetic_order_without_4f_moments": "none"}, "run_times": {"this_property": ["Our DFT code, r²SCAN+rVV10 single point with band energies, 6 runs (16 atoms, 24 k-points): from 6 s (bands at 40 k-points) to 33 s (bands at 320 k-points) on 16 vCPUs, summing to 2.1 min.", "BoltzTraP2, band interpolation and Boltzmann transport (16 atoms, 6 bands, 503 irreducible k-points): 16 s on 4 vCPUs (Intel Xeon).", "Together these used 35 vCPU-minutes."]}}